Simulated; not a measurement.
{"fragment": "CO2", "formula": "CO2", "face": "NbSi₂(10-12)", "about": "Part of a network of reactions for the thermal atomic layer deposition of NbSi2 on itself. The slab was cut from the crystal at rev-vdW-DF2's lattice (a = 4.810, c = 6.607 Å), and is 7.6 Å thick, with its lowest 52% of atoms held and Si outermost. In rev-vdW-DF2 it had the lowest surface energy, by only 1 to 3%, of 24 endings of 6 low-index faces that aren't polar, each in its smallest cell, at chemical potentials midway between those of the film's equilibria with its two neighbouring solids. In rev-vdW-DF2's tests of this slab with Cl, CO and an adatom, a finer k-mesh than the energies' moved an energy of adsorption by up to 0.006 eV (0.5%), a wider cell (where the site was the same) by 0.01 eV (1.0%), and more held layers by 0.03 eV (2.5%), where the percentages are of those energies' mean size.", "method": "Plane-wave PAW DFT. rev-vdW-DF2 made the structures and vibrations, from starts that learned potentials proposed, and r²SCAN+rVV10, optB88-vdW and RPBE are single points on those structures. optB88-vdW is close kin to rev-vdW-DF2, so their agreement shows little, and RPBE has no dispersion, so it binds large fragments too weakly. A star marks what is adsorbed. Each fragment is alone in its cell on a clean face, where a film that grows is crowded and rough. Energies are electronic, with no zero-point energy unless they say so. The slab is Nb27Si60, with its lowest 45 atoms held, in a cell of 1.53 nm² by 22.5 Å, with a dipole correction. Its k-mesh is 2×2 shifted for structures and 3×3 shifted for energies, which are extrapolated from a Gaussian smearing of 0.2 eV. Each energy had a search for lower electronic states. rev-vdW-DF2's also tested for a magnet, and the other methods have spin only where it found one. Free molecules and solids were relaxed in rev-vdW-DF2 too, in cells and meshes of their own, and each method has one cutoff for them and the slab. Atoms count as bonded within 1.22 times the sum of their covalent radii plus 0.1 Å, and hollows of different stacking aren't told apart. Wavenumbers are with the slab held still, so by the reduced mass the stretch of a bond to one of its atoms is too low, by up to about half where that atom is much the lighter.", "search": "The learned potential PET-MAD relaxed 112 starts, which were made by docking it at random sites. It then tried 64 changes to the lowest. Another learned potential relaxed 144 more starts. DFT relaxed 5 of the proposed structures.", "known_errors": ["Against 9 binding energies of H, O and small molecules on Ru, Rh and Ir, derived from measurements, the mean absolute error was 0.33 eV (29% of the mean size) in rev-vdW-DF2, 0.49 (43%) in r²SCAN+rVV10, 0.33 (29%) in optB88-vdW and 0.29 (25%) in RPBE. In rev-vdW-DF2, all of them were too strong. RPBE's error is mostly that of NH₃ and two alkanes, which it binds too weakly or not at all. In rev-vdW-DF2, 7 differences between them of over 0.2 eV (0.61 on average) were 25% off, and 100% had the right sign. So rev-vdW-DF2 missed our pass mark (0.2 eV and 25%, with differences under 50% off and 85% right in sign). Trends between faces are barely tested. No measured case had a halogen, a precursor or a large ligand, or was on Mo or a compound.", "A random 75 early fragments were searched again, about three times as hard and from another seed. In rev-vdW-DF2 that found a state over 0.1 eV lower (3% of a mean formation energy) in 6 of them, by at most 0.8 eV. The larger ones among them had had about 50 to 65 starts on PET-MAD, where later ones have 112."], "first_starts_that_became_something_else_on_PET-MAD": {"CO* + O*": 17}, "adsorption_energy_eV": {"reaction": "CO2(g) → CO2*", "rev-vdW-DF2": -0.56, "r²SCAN+rVV10": -0.64, "optB88-vdW": -0.66, "RPBE": 0.23, "range": "0.89 eV, 170% of their mean size (0.10 eV without RPBE)", "signs": "differ, but only by RPBE's"}, "formation_energy_eV": {"reaction": "2 H2O(g) + CH4(g) → CO2* + 4 H2(g)", "rev-vdW-DF2": 1.42, "r²SCAN+rVV10": 1.68, "optB88-vdW": 1.21, "RPBE": 2.25, "range": "1.04 eV, 63% of their mean size (0.47 eV without RPBE)", "signs": "agree"}, "desorption": {"about": "Whole, by detailed balance with an ideal gas, assuming that every collision sticks with no barrier, on 15 sites a nm². It may react sooner. The adsorbate's atoms vibrate harmonically on a rigid slab, with imaginary modes and those under 50 cm⁻¹ raised to that, which understates the entropy of what is loosely bound.", "°C": [200, 300, 400], "rev-vdW-DF2_zero_point_change_on_adsorbing_eV": -0.01, "free_energy_of_adsorption_at_10_Pa_eV": {"rev-vdW-DF2": [0.57, 0.81, 1.05], "r²SCAN+rVV10": [0.49, 0.73, 0.96], "optB88-vdW": [0.47, 0.71, 0.94]}, "log10_rate_constant_per_s": {"rev-vdW-DF2": [10.2, 11.2, 11.8], "r²SCAN+rVV10": [9.3, 10.5, 11.2], "optB88-vdW": [9.1, 10.3, 11.1], "range": [1.1, 0.9, 0.7]}, "unbound_at_this_structure_or_too_weakly_bound_for_a_rate_in": ["RPBE"]}, "in_rev-vdW-DF2": {"bonded": "C to 1 Si; O to 2 Nb", "bonds_to_the_slab_Å": {"C2–Si(s)": [1.95], "O3–Nb(s)": [2.14, 2.23]}, "own_bonds_Å": {"O1–C2": 1.2, "C2–O3": 1.4}, "bader_charge_e": -1.31, "bader_charges_e": {"O1": -1.09, "C2": 0.92, "O3": -1.14}, "work_function_eV": {"clean": 4.98, "with_it": 5.21}, "d_band_centre_of_the_bonded_atoms_when_clean_eV": 0.6, "largest_move_of_a_slab_atom_Å": 1.4, "wavenumbers_cm-1": "48 182 227 289 317 529 692 786 1730", "poses_and_their_eV_above_it_on_the_structures_mesh": [["C to 1 Si; O to 2 Nb", 0.0], ["O to 1 Si; C to 2 Nb and 1 Si; O to 1 Nb", 0.01], ["O to 1 Si; C to 1 Nb and 1 Si", 0.15], ["O to 1 Nb; C to 1 Si", 0.29]], "structure_Å": "O1 0.00 0.00 2.18; C2 -0.30 0.02 1.02; O3 0.35 0.83 0.08; Si(s) -1.61 -0.94 -0.05; Nb(s) -0.93 1.66 -1.54; Nb(s) 2.07 0.54 -1.15"}, "doubts": ["Some of these results are doubtful; see the notes after them."], "notes_on_the_results": {"doubts": ["It moves an atom of the slab by 1.4 Å, so it doesn't simply lie on the face as that was cut.", "In DFT 1 of its 5 starts didn't stay whole, and the lowest of those became CO* + O*, so this minimum may be a high and short-lived one, whose energy is no guide to how strongly the face binds it."]}, "run_times": ["a search for a fragment's poses with the learned potential PET-MAD (90 atoms): 644 s on 16 vCPUs (AMD EPYC).", "relaxations with a learned potential, and not DFT (90 atoms): 23 s on one shared H100.", "rev-vdW-DF2 relaxation of a slab, 6 runs (87 to 90 atoms): 33 to 267 s each on 16 vCPUs (AMD EPYC, Intel Xeon).", "rev-vdW-DF2 single point on a slab, with a search for lower electronic states, 4 runs (87 to 90 atoms): 16 to 257 s each on 16 vCPUs (AMD EPYC).", "r²SCAN+rVV10 single point on a slab, with a search for lower electronic states, 2 runs (87 to 90 atoms): 126 to 158 s each on 16 vCPUs (AMD EPYC).", "optB88-vdW single point on a slab, with a search for lower electronic states, 2 runs (87 to 90 atoms): 36 to 61 s each on 16 vCPUs (AMD EPYC, Intel Xeon).", "RPBE single point on a slab, with a search for lower electronic states, 2 runs (87 to 90 atoms): 31 to 37 s each on 16 vCPUs (AMD EPYC).", "rev-vdW-DF2 force constants of an adsorbate by finite differences in the DFT code (90 atoms): 261 s on 16 vCPUs (AMD EPYC)."]}